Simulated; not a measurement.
{"series": "Ions by the loss of Cl from RuOClₙ, in the gas", "what_changes": "the number of Cl ligands, n", "about": "These values are gathered from the members' own records, and the series may have further members that aren't given here. A pair of members is compared in the methods that have both. The methods disagree on it if two put it in opposite orders, each by more than any stated margin, and it's otherwise too close to tell if one is within that margin. Signs are counted likewise. A percentage is null where the mean size is within the margin. Agreement between methods doesn't show that they're right.", "quantities": [{"quantity": "the threshold at 0 K of dissociative attachment, with the electron on what is lost, in eV", "methods_and_checks": ["A threshold is the least energy that an electron has to bring for the parts at rest, with no barrier or resonance calculated, and a negative one means that the step gives out energy. Single points in PySCF, in a triple-zeta basis with diffuse functions (quadruple zeta for CCSD(T)), on ωB97X-D3(BJ) structures, with a shared spin–orbit shift and, unless the value is vertical, zero-point energy. A member may never have been made. Each ion has the lowest form that any start reached. Other isomers weren't searched for, and may lie lower. Thresholds of attachment aren't checked against measurements."], "members": [{"member": "e⁻ + RuOCl → RuO + Cl⁻", "note": "The methods disagree on the spin of RuOCl: the doublet is lower in ωB97M-V, by up to 0.06 eV. The relaxed RuOCl is taken as the quartet in every method.", "r²SCAN-D4": 0.15}, {"member": "e⁻ + RuOCl2 → RuOCl + Cl⁻", "note": "The methods disagree on the spin of RuOCl2: the triplet is lower in r²SCAN-D4, by up to 0.03 eV. The relaxed RuOCl2 is taken as the singlet in every method. The methods disagree on the spin of RuOCl: the doublet is lower in ωB97M-V, by up to 0.06 eV. The relaxed RuOCl is taken as the quartet in every method. Its own record has more doubts.", "PBE0-D3(BJ)": -0.06, "r²SCAN-D4": 0.06, "B2GP-PLYP-D3(BJ)": 0.24}, {"member": "e⁻ + RuOCl3 → RuOCl2 + Cl⁻", "note": "The methods disagree on the spin of RuOCl2: the triplet is lower in r²SCAN-D4, by up to 0.03 eV. The relaxed RuOCl2 is taken as the singlet in every method. In the reference determinant of CCSD(T), RuOCl2 is a mixture of spins (⟨S²⟩ is 0.45, against 0.00 for a pure singlet), which makes CCSD(T) less sure.", "ωB97M-V": -1.44, "PBE0-D3(BJ)": -1.12, "r²SCAN-D4": -0.88, "B2GP-PLYP-D3(BJ)": -1.21, "CCSD(T)": -1.31}, {"member": "e⁻ + RuOCl4 → RuOCl3 + Cl⁻", "ωB97M-V": -2.2, "PBE0-D3(BJ)": -2.01, "r²SCAN-D4": -1.83, "B2GP-PLYP-D3(BJ)": -1.63, "CCSD(T)": -1.89}]}, {"quantity": "the threshold at 0 K of dissociative ionisation, in eV", "methods_and_checks": ["A threshold is the least energy that an electron has to bring for the parts at rest, with no barrier or resonance calculated, and a negative one means that the step gives out energy. Single points in PySCF, in a triple-zeta basis with diffuse functions (quadruple zeta for CCSD(T)), on ωB97X-D3(BJ) structures, with a shared spin–orbit shift and, unless the value is vertical, zero-point energy. A member may never have been made. Each ion has the lowest form that any start reached. Other isomers weren't searched for, and may lie lower. The check that follows covers only the members that are marked as within it. On 16 measured thresholds of dissociative ionisation (of halomethanes, three hydrides and three carbonyls), ωB97M-V is off by a mean of 0.25 eV (2.1%), which passes the limit of 3% that was set beforehand, as do its trends."], "members": [{"member": "e⁻ + RuOCl → RuO⁺ + Cl + 2 e⁻", "note": "The methods disagree on the spin of RuOCl: the doublet is lower in ωB97M-V, by up to 0.06 eV. The relaxed RuOCl is taken as the quartet in every method. The methods disagree on the spin of RuO⁺: the quartet is lower in PBE0-D3(BJ) and r²SCAN-D4, by up to 0.39 eV. The relaxed RuO⁺ is taken as the doublet in every method. Its own record has more doubts.", "ωB97M-V": 11.99, "PBE0-D3(BJ)": 12.41, "r²SCAN-D4": 12.86, "B2GP-PLYP-D3(BJ)": 12.03, "CCSD(T)": 12.14}, {"member": "e⁻ + RuOCl2 → RuOCl⁺ + Cl + 2 e⁻", "note": "The methods disagree on the spin of RuOCl2: the triplet is lower in r²SCAN-D4, by up to 0.03 eV. The relaxed RuOCl2 is taken as the singlet in every method. In the reference determinant of CCSD(T), RuOCl2 is a mixture of spins (⟨S²⟩ is 0.45, against 0.00 for a pure singlet), which makes CCSD(T) less sure.", "ωB97M-V": 12.51, "PBE0-D3(BJ)": 12.68, "r²SCAN-D4": 12.97, "B2GP-PLYP-D3(BJ)": 12.55, "CCSD(T)": 12.54}, {"member": "e⁻ + RuOCl3 → RuOCl2⁺ + Cl + 2 e⁻", "note": "In the reference determinant of B2GP-PLYP-D3(BJ), RuOCl2⁺ is a mixture of spins (⟨S²⟩ is 0.97, against 0.75 for a pure doublet), which makes B2GP-PLYP-D3(BJ) less sure.", "ωB97M-V": 12.14, "PBE0-D3(BJ)": 12.15, "r²SCAN-D4": 12.16, "B2GP-PLYP-D3(BJ)": 12.27, "CCSD(T)": 11.99}, {"member": "e⁻ + RuOCl4 → RuOCl3⁺ + Cl + 2 e⁻", "ωB97M-V": 11.4, "PBE0-D3(BJ)": 11.18, "r²SCAN-D4": 11.08, "B2GP-PLYP-D3(BJ)": 11.44, "CCSD(T)": 11.4}], "agreement": {"margin": 0.05, "all methods": {"on_each_member's_sign": {"agree": 4, "disagree": 0}, "on_each_pair's_order": {"agree": 5, "disagree": 1}}, "PBE0-D3(BJ) against ωB97M-V": {"on_each_member's_sign": {"agree": 4, "disagree": 0}, "on_each_pair's_order": {"agree": 5, "disagree": 1}, "mean_difference": 0.095, "mean_absolute_difference_as_percent_of_the_mean_size": 1.7, "mean_absolute_difference_in_changes_between_members_as_percent_of_their_mean_size": 59.8}, "r²SCAN-D4 against ωB97M-V": {"on_each_member's_sign": {"agree": 4, "disagree": 0}, "on_each_pair's_order": {"agree": 5, "disagree": 1}, "mean_difference": 0.257, "mean_absolute_difference_as_percent_of_the_mean_size": 3.5, "mean_absolute_difference_in_changes_between_members_as_percent_of_their_mean_size": 115.2}, "B2GP-PLYP-D3(BJ) against ωB97M-V": {"on_each_member's_sign": {"agree": 4, "disagree": 0}, "on_each_pair's_order": {"agree": 6, "disagree": 0}, "mean_difference": 0.0625, "mean_absolute_difference_as_percent_of_the_mean_size": 0.5, "mean_absolute_difference_in_changes_between_members_as_percent_of_their_mean_size": 7.8}, "CCSD(T) against ωB97M-V": {"on_each_member's_sign": {"agree": 4, "disagree": 0}, "on_each_pair's_order": {"agree": 5, "disagree": 1}, "mean_difference": 0.0075, "mean_absolute_difference_as_percent_of_the_mean_size": 0.7, "mean_absolute_difference_in_changes_between_members_as_percent_of_their_mean_size": 26.7}}}, {"quantity": "the threshold at 0 K of dissociative attachment, with the electron on what remains, in eV", "methods_and_checks": ["A threshold is the least energy that an electron has to bring for the parts at rest, with no barrier or resonance calculated, and a negative one means that the step gives out energy. Single points in PySCF, in a triple-zeta basis with diffuse functions (quadruple zeta for CCSD(T)), on ωB97X-D3(BJ) structures, with a shared spin–orbit shift and, unless the value is vertical, zero-point energy. A member may never have been made. Each ion has the lowest form that any start reached. Other isomers weren't searched for, and may lie lower. Thresholds of attachment aren't checked against measurements."], "members": [{"member": "e⁻ + RuOCl → RuO⁻ + Cl", "note": "The methods disagree on the spin of RuOCl: the doublet is lower in ωB97M-V, by up to 0.06 eV. The relaxed RuOCl is taken as the quartet in every method. In the reference determinant of B2GP-PLYP-D3(BJ), RuO⁻ is a mixture of spins (⟨S²⟩ is 4.10, against 3.75 for a pure quartet), which makes B2GP-PLYP-D3(BJ) less sure.", "ωB97M-V": 2.34, "PBE0-D3(BJ)": 2.43, "r²SCAN-D4": 2.46, "B2GP-PLYP-D3(BJ)": 2.41, "CCSD(T)": 2.16}, {"member": "e⁻ + RuOCl2 → RuOCl⁻ + Cl", "note": "The methods disagree on the spin of RuOCl2: the triplet is lower in r²SCAN-D4, by up to 0.03 eV. The relaxed RuOCl2 is taken as the singlet in every method. CCSD(T) is unsure, since its triples move it by 0.66 eV for this value. Its own record has more doubts.", "ωB97M-V": 0.97, "PBE0-D3(BJ)": 1.02, "r²SCAN-D4": 1.29, "B2GP-PLYP-D3(BJ)": 1.37, "CCSD(T)": 1.11}, {"member": "e⁻ + RuOCl3 → RuOCl2⁻ + Cl", "ωB97M-V": -0.96, "PBE0-D3(BJ)": -0.55, "B2GP-PLYP-D3(BJ)": -0.47, "CCSD(T)": -0.76}, {"member": "e⁻ + RuOCl4 → RuOCl3⁻ + Cl", "note": "ωB97M-V is 0.42 eV from CCSD(T) for this value, so the main value is unsure. CCSD(T) is unsure, since its triples move it by 0.71 eV for this value.", "ωB97M-V": -2.69, "PBE0-D3(BJ)": -2.22, "r²SCAN-D4": -1.7, "B2GP-PLYP-D3(BJ)": -1.82, "CCSD(T)": -2.27}]}]}